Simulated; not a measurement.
{"formula": "MgIrCuZn", "space_group": "Pmmm", "property": "electric field gradients and quadrupole couplings", "method": {"name": "r²SCAN", "program": "dft", "known_error": "These runs use's own PAW data, which differ from the ground state's."}, "notes": ["The gradients are for atoms at rest. Vzz is the tensor's principal value of largest size. A coupling is the size of eQVzz/h, for the isotope's tabulated quadrupole moment Q (Stone, IAEA, INDC(NDS)-0833, 2021).", "Spin–orbit coupling is left out, which can move the gradients at and beside Ir. In our tests it moved some heavy elements' by next to nothing, and Bi's in Bi₂Se₃ by over half."], "caution": "Some of these results are doubtful; see the notes after them.", "structure": {"cell": {"a": 3.631, "b": 3.845, "c": 3.941}, "sites": [["Mg", "1a", 0, 0, 0], ["Ir", "1d", 0.5, 0, 0.5], ["Cu", "1f", 0.5, 0.5, 0], ["Zn", "1g", 0, 0.5, 0.5]], "relaxed_in": "r²SCAN", "starting_structure": "a calculated one from the Alexandria database"}, "values": {"sites": {"Mg": {"Vzz_1e21_V_per_m2": 1.96, "asymmetry": 0.15, "isotope": "25Mg", "quadrupole_coupling_size_MHz": 9.44, "highest_NQR_line_MHz": 2.82}, "Ir": {"Vzz_1e21_V_per_m2": 9.22, "asymmetry": 0.76, "Vzz_axis": "along a", "isotope": "191Ir", "quadrupole_coupling_size_MHz": 182, "highest_NQR_line_MHz": 99.4}, "Cu": {"Vzz_1e21_V_per_m2": 6.24, "asymmetry": 0.03, "isotope": "63Cu", "quadrupole_coupling_size_MHz": 33.2, "highest_NQR_line_MHz": 16.6}, "Zn": {"Vzz_1e21_V_per_m2": 6.07, "asymmetry": 0.03, "isotope": "67Zn", "quadrupole_coupling_size_MHz": 17.9, "highest_NQR_line_MHz": 5.37}}}, "ground_state": {"method": "r²SCAN", "program": "dft", "energy_above_hull_meV_per_atom": 39, "magnetic_order": "none"}, "notes_on_the_results": {"notes": ["By Löwdin's projections in the DFT code, Ir's d orbitals hold 8.66 electrons, and dxy + dx²−y² − (dxz + dyz)/2 − dz² is 0.00, with z along the axis of Vzz. These counts move charge from anions to cations, so they compare only between sites with like neighbours, and to about 0.03 electron. A positive imbalance makes Vzz more positive, but uneven p orbitals, which aren't counted, often outweigh it.", "The gradient at Ir is less sure than the known error says.", "At Mg, Cu and Zn, a coarser mesh of k-points may change the gradient by up to a quarter, or by 0.04 × 10²¹ V/m² where it is small."]}, "run_times": {"this_property": ["r²SCAN single point with electric field gradients (4 atoms, 17,600 k-points): 3.1 min on 4 vCPUs (Intel Xeon).", "r²SCAN single point with electric field gradients on a coarser k-mesh as a check (4 atoms, 7,072 k-points): 64 s on 4 vCPUs (Intel Xeon).", "r²SCAN single point (4 atoms, 3,744 k-points): 30 s on 4 vCPUs (AMD EPYC).", "Together these used 19 vCPU-minutes."]}}